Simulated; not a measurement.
{"material": "amorphous Lu₁O₁.₂₉N₀.₁₄ on GaN", "family": "amorphous insulators on GaN and silicon carbide", "design": {"channel": "GaN", "host": "Lu", "guest": null, "share": 0.3, "nitrogen": 0.1}, "what": "one periodic stack of amorphous Lu₁O₁.₂₉N₀.₁₄ and GaN(0001), with two interfaces", "formula": "Ga120Lu43H18N127O63", "method": "Quenched from the melt with the learned potential PET-MAD, and partly relaxed in r²SCAN with the channel's inner planes held. The barriers use this stack's line-up, HSE06 edges for the channel, and dielectric-dependent PBE0 edges for the vibrating glass. The channel is two mirrored halves, whose backs are capped with hydrogen and face each other across a gap.", "check_against_measurements": {"summary": "Barriers for holes were compared with 18 photoemission values from three groups, mostly of simple oxides on GaN. A change of insulator within one group's values was 0.63 eV off, against 1.03 eV for predicting no change, but among the metal oxides alone it was hardly better than predicting no change. Barriers for electrons failed the same check (1.6 eV off, no better than no change), and oxynitrides, the interface's own dipole and the other properties are unchecked.", "properties": {"barrier for holes": {"bar": "missed, with an error in a change of 0.63 eV, where 0.5 was allowed and predicting no change gives 1.03", "least_change_taken_as_resolved": "0.65 eV"}}, "failed": {"barrier for electrons": "an error in a change of 1.63 eV, against a bar of 0.50 and 1.60 for predicting no change"}}, "known_limit": "Against 12 measured cases on GaN and SiC, ten of this method's conduction edges were within about 0.8 eV, as often high as low. MgO's was about 3 eV too low, and that of an oxide of Al and Ti 1.5 eV too high. So a change in the barrier for electrons between insulators was no better than predicting none.", "caveats": ["By our own rule, a cell is partly crystallised if its cations' strongest Bragg peak is over half a perfect crystal's. Glassy ones have 0.15 to 0.4 of it, and some lie between.", "The hybrid's gaps of these glasses can miss those of real films by about 2 eV either way. Silica's is 9.9 eV against a measured 8.9 (Afanas'ev and Stesmans, 2000), and MgO's barriers on GaN are 2.3 eV for holes and 0.1 for electrons, against a measured 1.2 and 2.8 (Supardan and colleagues, 2019)."], "quench_ps": 13.8, "partly_crystallised": false, "strongest_bragg_peak_of_the_cations": 0.215, "barriers_ev": {"electrons": 0.391, "holes": 0.631}, "r2scan_gap_at_one_k_point_ev": 2.11, "largest_force_left_ev_angstrom": 0.044, "structure_from_learned_potential": {"lattice_angstrom": [[9.567, 5.524, 0.0], [-9.567, 5.524, 0.0], [0.0, 0.0, 45.346]], "sites_fractional": [["Ga", 0.9953, 0.5043, 0.6173], ["Ga", 0.1837, 0.8444, 0.6185], ["Ga", 0.9935, 0.9957, 0.6173], ["Ga", 0.1689, 0.3315, 0.6183], ["Ga", 0.3274, 0.6601, 0.6195], ["Ga", 0.3273, 0.1674, 0.6165], ["Ga", 0.5038, 0.5083, 0.6173], ["Ga", 0.6675, 0.8408, 0.623], ["Ga", 0.474, 0.9818, 0.6199], ["Ga", 0.6494, 0.3209, 0.6195], ["Ga", 0.8311, 0.6627, 0.6182], ["Ga", 0.8301, 0.1702, 0.6185], ["N", 0.165, 0.6674, 0.6045], ["N", 0.3326, 0.0092, 0.6009], ["N", 0.1592, 0.163, 0.6035], ["N", 0.3319, 0.4985, 0.604], ["N", 0.4959, 0.8275, 0.606], ["N", 0.4945, 0.336, 0.604], ["N", 0.6712, 0.6764, 0.6048], ["N", 0.8294, 0.0026, 0.6047], ["N", 0.6529, 0.1549, 0.6066], ["N", 0.822, 0.49, 0.6049], ["N", 0.0045, 0.8306, 0.6059], ["N", 0.0011, 0.3377, 0.6053], ["Ga", 0.1671, 0.6671, 0.5614], ["Ga", 0.3337, 0.0011, 0.5596], ["Ga", 0.1658, 0.1662, 0.5609], ["Ga", 0.3331, 0.5, 0.5613], ["Ga", 0.5003, 0.8327, 0.5625], ["Ga", 0.4995, 0.3337, 0.5612], ["Ga", 0.6675, 0.669, 0.5618], ["Ga", 0.8319, 0.9997, 0.5618], ["Ga", 0.6641, 0.1646, 0.5624], ["Ga", 0.8314, 0.4983, 0.5616], ["Ga", 0.0013, 0.8329, 0.5619], ["Ga", 0.0005, 0.3338, 0.5617], ["N", 0.0, 0.5, 0.5474], ["N", 0.1667, 0.8333, 0.5474], ["N", 0.0, 0.0, 0.5474], ["N", 0.1667, 0.3333, 0.5474], ["N", 0.3333, 0.6667, 0.5474], ["N", 0.3333, 0.1667, 0.5474], ["N", 0.5, 0.5, 0.5474], ["N", 0.6667, 0.8333, 0.5474], ["N", 0.5, 0.0, 0.5474], ["N", 0.6667, 0.3333, 0.5474], ["N", 0.8333, 0.6667, 0.5474], ["N", 0.8333, 0.1667, 0.5474], ["Ga", 0.0, 0.5, 0.5042], ["Ga", 0.1667, 0.8333, 0.5042], ["Ga", 0.0, 0.0, 0.5042], ["Ga", 0.1667, 0.3333, 0.5042], ["Ga", 0.3333, 0.6667, 0.5042], ["Ga", 0.3333, 0.1667, 0.5042], ["Ga", 0.5, 0.5, 0.5042], ["Ga", 0.6667, 0.8333, 0.5042], ["Ga", 0.5, 0.0, 0.5042], ["Ga", 0.6667, 0.3333, 0.5042], ["Ga", 0.8333, 0.6667, 0.5042], ["Ga", 0.8333, 0.1667, 0.5042], ["N", 0.1667, 0.6667, 0.4901], ["N", 0.3333, 1.0, 0.4901], ["N", 0.1667, 0.1667, 0.4901], ["N", 0.3333, 0.5, 0.4901], ["N", 0.5, 0.8333, 0.4901], ["N", 0.5, 0.3333, 0.4901], ["N", 0.6667, 0.6667, 0.4901], ["N", 0.8333, 1.0, 0.4901], ["N", 0.6667, 0.1667, 0.4901], ["N", 0.8333, 0.5, 0.4901], ["N", 0.0, 0.8333, 0.4901], ["N", 1.0, 0.3333, 0.4901], ["Ga", 0.1667, 0.6667, 0.4469], ["Ga", 0.3333, 1.0, 0.4469], ["Ga", 0.1667, 0.1667, 0.4469], ["Ga", 0.3333, 0.5, 0.4469], ["Ga", 0.5, 0.8333, 0.4469], ["Ga", 0.5, 0.3333, 0.4469], ["Ga", 0.6667, 0.6667, 0.4469], ["Ga", 0.8333, 1.0, 0.4469], ["Ga", 0.6667, 0.1667, 0.4469], ["Ga", 0.8333, 0.5, 0.4469], ["Ga", 0.0, 0.8333, 0.4469], ["Ga", 1.0, 0.3333, 0.4469], ["N", 0.0, 0.5, 0.4328], ["N", 0.1667, 0.8333, 0.4328], ["N", 0.0, 0.0, 0.4328], ["N", 0.1667, 0.3333, 0.4328], ["N", 0.3333, 0.6667, 0.4328], ["N", 0.3333, 0.1667, 0.4328], ["N", 0.5, 0.5, 0.4328], ["N", 0.6667, 0.8333, 0.4328], ["N", 0.5, 0.0, 0.4328], ["N", 0.6667, 0.3333, 0.4328], ["N", 0.8333, 0.6667, 0.4328], ["N", 0.8333, 0.1667, 0.4328], ["Ga", 0.0, 0.5, 0.3896], ["Ga", 0.1667, 0.8333, 0.3896], ["Ga", 0.0, 0.0, 0.3896], ["Ga", 0.1667, 0.3333, 0.3896], ["Ga", 0.3333, 0.6667, 0.3896], ["Ga", 0.3333, 0.1667, 0.3896], ["Ga", 0.5, 0.5, 0.3896], ["Ga", 0.6667, 0.8333, 0.3896], ["Ga", 0.5, 0.0, 0.3896], ["Ga", 0.6667, 0.3333, 0.3896], ["Ga", 0.8333, 0.6667, 0.3896], ["Ga", 0.8333, 0.1667, 0.3896], ["N", 0.1667, 0.6667, 0.3755], ["N", 0.3333, 1.0, 0.3755], ["N", 0.1667, 0.1667, 0.3755], ["N", 0.3333, 0.5, 0.3755], ["N", 0.5, 0.8333, 0.3755], ["N", 0.5, 0.3333, 0.3755], ["N", 0.6667, 0.6667, 0.3755], ["N", 0.8333, 1.0, 0.3755], ["N", 0.6667, 0.1667, 0.3755], ["N", 0.8333, 0.5, 0.3755], ["N", 0.0, 0.8333, 0.3755], ["N", 1.0, 0.3333, 0.3755], ["H", 0.3333, 1.0, 0.353], ["H", 0.1667, 0.1667, 0.353], ["H", 0.3333, 0.5, 0.353], ["H", 0.5, 0.8333, 0.353], ["H", 0.6667, 0.6667, 0.353], ["H", 0.6667, 0.1667, 0.353], ["H", 0.8333, 0.5, 0.353], ["H", 0.0, 0.8333, 0.353], ["H", 1.0, 0.3333, 0.353], ["Ga", 0.0041, 0.4962, 0.0022], ["Ga", 0.1654, 0.83, 0.9993], ["Ga", 0.0022, 0.0025, 0.0025], ["Ga", 0.1697, 0.3342, 0.9978], ["Ga", 0.3359, 0.6699, 0.0019], ["Ga", 0.3268, 0.1569, 0.999], ["Ga", 0.5007, 0.4997, 0.997], ["Ga", 0.6658, 0.8295, 0.0017], ["Ga", 0.5008, 0.9995, 0.9999], ["Ga", 0.666, 0.3327, 0.0082], ["Ga", 0.838, 0.6652, 0.001], ["Ga", 0.8343, 0.171, 0.9983], ["N", 0.1673, 0.6674, 0.015], ["N", 0.3322, 0.9951, 0.014], ["N", 0.17, 0.1704, 0.0145], ["N", 0.3358, 0.5006, 0.0135], ["N", 0.5033, 0.8364, 0.0151], ["N", 0.4958, 0.3293, 0.0132], ["N", 0.6684, 0.6618, 0.0142], ["N", 0.8322, 0.0017, 0.0141], ["N", 0.6659, 0.1655, 0.0148], ["N", 0.8353, 0.4979, 0.0153], ["N", 0.0018, 0.8327, 0.0145], ["N", 0.0027, 0.3292, 0.0147], ["Ga", 0.1673, 0.6676, 0.0577], ["Ga", 0.333, 0.9992, 0.057], ["Ga", 0.1675, 0.1682, 0.0572], ["Ga", 0.3333, 0.4994, 0.0566], ["Ga", 0.5006, 0.8339, 0.0577], ["Ga", 0.4971, 0.333, 0.0575], ["Ga", 0.6664, 0.6655, 0.0571], ["Ga", 0.8331, 0.0005, 0.0571], ["Ga", 0.6669, 0.1644, 0.0581], ["Ga", 0.8352, 0.5014, 0.0586], ["Ga", 0.0009, 0.8335, 0.0575], ["Ga", 0.0008, 0.3319, 0.0572], ["N", 0.0, 0.5, 0.0714], ["N", 0.1667, 0.8333, 0.0714], ["N", 0.0, 0.0, 0.0714], ["N", 0.1667, 0.3333, 0.0714], ["N", 0.3333, 0.6667, 0.0714], ["N", 0.3333, 0.1667, 0.0714], ["N", 0.5, 0.5, 0.0714], ["N", 0.6667, 0.8333, 0.0714], ["N", 0.5, 0.0, 0.0714], ["N", 0.6667, 0.3333, 0.0714], ["N", 0.8333, 0.6667, 0.0714], ["N", 0.8333, 0.1667, 0.0714], ["Ga", 0.0, 0.5, 0.1145], ["Ga", 0.1667, 0.8333, 0.1145], ["Ga", 0.0, 0.0, 0.1145], ["Ga", 0.1667, 0.3333, 0.1145], ["Ga", 0.3333, 0.6667, 0.1145], ["Ga", 0.3333, 0.1667, 0.1145], ["Ga", 0.5, 0.5, 0.1145], ["Ga", 0.6667, 0.8333, 0.1145], ["Ga", 0.5, 0.0, 0.1145], ["Ga", 0.6667, 0.3333, 0.1145], ["Ga", 0.8333, 0.6667, 0.1145], ["Ga", 0.8333, 0.1667, 0.1145], ["N", 0.1667, 0.6667, 0.1287], ["N", 0.3333, 1.0, 0.1287], ["N", 0.1667, 0.1667, 0.1287], ["N", 0.3333, 0.5, 0.1287], ["N", 0.5, 0.8333, 0.1287], ["N", 0.5, 0.3333, 0.1287], ["N", 0.6667, 0.6667, 0.1287], ["N", 0.8333, 1.0, 0.1287], ["N", 0.6667, 0.1667, 0.1287], ["N", 0.8333, 0.5, 0.1287], ["N", 0.0, 0.8333, 0.1287], ["N", 1.0, 0.3333, 0.1287], ["Ga", 0.1667, 0.6667, 0.1718], ["Ga", 0.3333, 1.0, 0.1718], ["Ga", 0.1667, 0.1667, 0.1718], ["Ga", 0.3333, 0.5, 0.1718], ["Ga", 0.5, 0.8333, 0.1718], ["Ga", 0.5, 0.3333, 0.1718], ["Ga", 0.6667, 0.6667, 0.1718], ["Ga", 0.8333, 1.0, 0.1718], ["Ga", 0.6667, 0.1667, 0.1718], ["Ga", 0.8333, 0.5, 0.1718], ["Ga", 0.0, 0.8333, 0.1718], ["Ga", 1.0, 0.3333, 0.1718], ["N", 0.0, 0.5, 0.1859], ["N", 0.1667, 0.8333, 0.1859], ["N", 0.0, 0.0, 0.1859], ["N", 0.1667, 0.3333, 0.1859], ["N", 0.3333, 0.6667, 0.1859], ["N", 0.3333, 0.1667, 0.1859], ["N", 0.5, 0.5, 0.1859], ["N", 0.6667, 0.8333, 0.1859], ["N", 0.5, 0.0, 0.1859], ["N", 0.6667, 0.3333, 0.1859], ["N", 0.8333, 0.6667, 0.1859], ["N", 0.8333, 0.1667, 0.1859], ["Ga", 0.0, 0.5, 0.2291], ["Ga", 0.1667, 0.8333, 0.2291], ["Ga", 0.0, 0.0, 0.2291], ["Ga", 0.1667, 0.3333, 0.2291], ["Ga", 0.3333, 0.6667, 0.2291], ["Ga", 0.3333, 0.1667, 0.2291], ["Ga", 0.5, 0.5, 0.2291], ["Ga", 0.6667, 0.8333, 0.2291], ["Ga", 0.5, 0.0, 0.2291], ["Ga", 0.6667, 0.3333, 0.2291], ["Ga", 0.8333, 0.6667, 0.2291], ["Ga", 0.8333, 0.1667, 0.2291], ["N", 0.1667, 0.6667, 0.2432], ["N", 0.3333, 1.0, 0.2432], ["N", 0.1667, 0.1667, 0.2432], ["N", 0.3333, 0.5, 0.2432], ["N", 0.5, 0.8333, 0.2432], ["N", 0.5, 0.3333, 0.2432], ["N", 0.6667, 0.6667, 0.2432], ["N", 0.8333, 1.0, 0.2432], ["N", 0.6667, 0.1667, 0.2432], ["N", 0.8333, 0.5, 0.2432], ["N", 0.0, 0.8333, 0.2432], ["N", 1.0, 0.3333, 0.2432], ["H", 0.3333, 1.0, 0.2657], ["H", 0.1667, 0.1667, 0.2657], ["H", 0.3333, 0.5, 0.2657], ["H", 0.5, 0.8333, 0.2657], ["H", 0.6667, 0.6667, 0.2657], ["H", 0.6667, 0.1667, 0.2657], ["H", 0.8333, 0.5, 0.2657], ["H", 0.0, 0.8333, 0.2657], ["H", 1.0, 0.3333, 0.2657], ["Lu", 0.7935, 0.1509, 0.8049], ["O", 0.8824, 0.6333, 0.7218], ["O", 0.6614, 0.7843, 0.8474], ["O", 0.9716, 0.9779, 0.6579], ["O", 0.6845, 0.5591, 0.8979], ["Lu", 0.6351, 0.5338, 0.7441], ["Lu", 0.1167, 0.512, 0.8044], ["O", 0.1581, 0.8196, 0.9572], ["O", 0.4378, 0.9709, 0.8957], ["O", 0.1632, 0.5521, 0.9118], ["O", 0.7354, 0.062, 0.8469], ["O", 0.9728, 0.9213, 0.8433], ["Lu", 0.4083, 0.2961, 0.931], ["O", 0.4788, 0.3638, 0.7778], ["O", 0.3014, 0.6194, 0.6603], ["Lu", 0.8297, 0.9973, 0.9421], ["Lu", 0.6776, 0.2266, 0.7432], ["O", 0.1544, 0.6554, 0.7681], ["O", 0.5681, 0.2541, 0.8464], ["O", 0.6199, 0.1693, 0.7917], ["O", 0.4517, 0.6952, 0.8954], ["O", 0.8262, 0.9908, 0.787], ["Lu", 0.7025, 0.6665, 0.9378], ["Lu", 0.2409, 0.6145, 0.8687], ["O", 0.0834, 0.6078, 0.8421], ["Lu", 0.041, 0.377, 0.6793], ["O", 0.0199, 0.2224, 0.7096], ["Lu", 0.022, 0.832, 0.7399], ["O", 0.4989, 0.0086, 0.9588], ["O", 0.609, 0.3029, 0.6602], ["O", 0.291, 0.162, 0.7116], ["Lu", 0.6479, 0.142, 0.9268], ["Lu", 0.4396, 0.9806, 0.812], ["Lu", 0.9786, 0.1329, 0.7526], ["O", 0.3986, 0.7828, 0.8388], ["Lu", 0.718, 0.4059, 0.8786], ["O", 0.0163, 0.4928, 0.9628], ["Lu", 0.3131, 0.3554, 0.8063], ["O", 0.6415, 0.6932, 0.779], ["N", 0.427, 0.7495, 0.7249], ["Lu", 0.5463, 0.5857, 0.8715], ["N", 0.3236, 0.8903, 0.6527], ["Lu", 0.4928, 0.6754, 0.685], ["O", 0.182, 0.3532, 0.9565], ["O", 0.9993, 0.1834, 0.8969], ["Lu", 0.8624, 0.9916, 0.8737], ["O", 0.6734, 0.8178, 0.9613], ["O", 0.4078, 0.4709, 0.7177], ["Lu", 0.2864, 0.5413, 0.739], ["Lu", 0.9581, 0.5001, 0.7461], ["Lu", 0.1922, 0.2719, 0.8744], ["N", 0.9475, 0.957, 0.7205], ["Lu", 0.5568, 0.896, 0.8722], ["O", 0.2598, 0.1958, 0.8391], ["Lu", 0.3431, 0.5424, 0.935], ["O", 0.0825, 0.7767, 0.8992], ["O", 0.2556, 0.9408, 0.8407], ["N", 0.8211, 0.18, 0.9573], ["O", 0.7395, 0.066, 0.7349], ["O", 0.3022, 0.1266, 0.9592], ["Lu", 0.3646, 0.1774, 0.7533], ["O", 0.548, 0.2538, 0.9076], ["Lu", 0.8135, 0.8124, 0.8088], ["Lu", 0.7873, 0.4599, 0.6828], ["Lu", 0.1195, 0.1277, 0.6853], ["O", 0.9891, 0.8321, 0.7864], ["Lu", 0.9857, 0.6073, 0.9313], ["O", 0.241, 0.1296, 0.9005], ["Lu", 0.3751, 0.0444, 0.687], ["O", 0.4718, 0.072, 0.7309], ["O", 0.3113, 0.1575, 0.6576], ["O", 0.1787, 0.1696, 0.7761], ["Lu", 0.0162, 0.7455, 0.8549], ["O", 0.664, 0.7083, 0.7174], ["N", 0.6752, 0.8604, 0.6655], ["O", 0.8264, 0.6432, 0.6587], ["O", 0.7599, 0.4484, 0.7689], ["O", 0.4966, 0.8648, 0.7828], ["N", 0.5037, 0.4966, 0.9556], ["Lu", 0.4451, 0.3519, 0.6835], ["O", 0.853, 0.394, 0.9096], ["Lu", 0.3363, 0.8511, 0.7485], ["O", 0.3549, 0.7011, 0.9619], ["Lu", 0.8001, 0.06, 0.6902], ["O", 0.1744, 0.3135, 0.6592], ["Lu", 0.3833, 0.1115, 0.8715], ["O", 0.4997, 0.5026, 0.8287], ["O", 0.8454, 0.3463, 0.7126], ["Lu", 0.1073, 0.9605, 0.9299], ["O", 0.7063, 0.0021, 0.9059], ["O", 0.006, 0.0084, 0.9624], ["O", 0.5153, 0.5276, 0.6577], ["O", 0.8494, 0.2117, 0.6587], ["O", 0.3107, 0.5314, 0.7865], ["Lu", 0.1878, 0.7047, 0.6797], ["Lu", 0.0007, 0.3362, 0.9316], ["O", 0.7988, 0.5655, 0.841], ["Lu", 0.1514, 0.0103, 0.8105], ["O", 0.9976, 0.5305, 0.6592], ["Lu", 0.8262, 0.798, 0.6845], ["O", 0.8539, 0.6478, 0.9603], ["O", 0.3031, 0.9934, 0.7809], ["O", 0.5967, 0.3628, 0.7164], ["O", 0.1251, 0.5363, 0.7131], ["N", 0.9653, 0.3275, 0.7798], ["O", 0.8776, 0.8753, 0.9108], ["Lu", 0.488, 0.6931, 0.8093], ["O", 0.2101, 0.4374, 0.8429], ["Lu", 0.6441, 0.4022, 0.8098], ["Lu", 0.3392, 0.8437, 0.9349], ["Lu", 0.6376, 0.8479, 0.7478], ["O", 0.3659, 0.4195, 0.8975], ["O", 0.2041, 0.8626, 0.7133]]}, "structure_after_r2scan": {"lattice_angstrom": [[9.567, 5.524, 0.0], [-9.567, 5.524, 0.0], [0.0, 0.0, 45.346]], "sites_fractional": [["Ga", 0.9982, 0.5043, 0.6172], ["Ga", 0.1849, 0.8435, 0.6185], ["Ga", 0.9949, 0.9968, 0.6175], ["Ga", 0.1698, 0.3312, 0.6181], ["Ga", 0.3306, 0.6607, 0.6194], ["Ga", 0.3296, 0.167, 0.6166], ["Ga", 0.5043, 0.5068, 0.6174], ["Ga", 0.669, 0.84, 0.6229], ["Ga", 0.4751, 0.9821, 0.6198], ["Ga", 0.654, 0.3243, 0.6191], ["Ga", 0.8331, 0.6633, 0.6178], ["Ga", 0.8313, 0.1698, 0.6185], ["N", 0.1674, 0.6675, 0.6043], ["N", 0.3339, 0.0087, 0.6008], ["N", 0.1614, 0.1629, 0.6036], ["N", 0.3332, 0.4982, 0.6039], ["N", 0.4978, 0.8286, 0.6058], ["N", 0.4963, 0.3357, 0.6039], ["N", 0.6719, 0.675, 0.6047], ["N", 0.8311, 0.0028, 0.6046], ["N", 0.6549, 0.1562, 0.6066], ["N", 0.8257, 0.4917, 0.6045], ["N", 0.0059, 0.8319, 0.6058], ["N", 0.0019, 0.3371, 0.605], ["Ga", 0.1674, 0.6671, 0.5614], ["Ga", 0.3338, 0.0011, 0.5597], ["Ga", 0.1661, 0.1661, 0.5611], ["Ga", 0.3333, 0.5, 0.5614], ["Ga", 0.5005, 0.8328, 0.5625], ["Ga", 0.4996, 0.3337, 0.5613], ["Ga", 0.6675, 0.6689, 0.5619], ["Ga", 0.832, 0.9997, 0.5618], ["Ga", 0.6641, 0.1645, 0.5626], ["Ga", 0.8319, 0.4986, 0.5614], ["Ga", 0.0017, 0.8334, 0.5621], ["Ga", 0.0006, 0.3338, 0.5617], ["N", 0.0, 0.5, 0.5474], ["N", 0.1667, 0.8333, 0.5474], ["N", 0.0, 0.0, 0.5474], ["N", 0.1667, 0.3333, 0.5474], ["N", 0.3333, 0.6667, 0.5474], ["N", 0.3333, 0.1667, 0.5474], ["N", 0.5, 0.5, 0.5474], ["N", 0.6667, 0.8333, 0.5474], ["N", 0.5, 0.0, 0.5474], ["N", 0.6667, 0.3333, 0.5474], ["N", 0.8333, 0.6667, 0.5474], ["N", 0.8333, 0.1667, 0.5474], ["Ga", 0.0, 0.5, 0.5042], ["Ga", 0.1667, 0.8333, 0.5042], ["Ga", 0.0, 0.0, 0.5042], ["Ga", 0.1667, 0.3333, 0.5042], ["Ga", 0.3333, 0.6667, 0.5042], ["Ga", 0.3333, 0.1667, 0.5042], ["Ga", 0.5, 0.5, 0.5042], ["Ga", 0.6667, 0.8333, 0.5042], ["Ga", 0.5, 0.0, 0.5042], ["Ga", 0.6667, 0.3333, 0.5042], ["Ga", 0.8333, 0.6667, 0.5042], ["Ga", 0.8333, 0.1667, 0.5042], ["N", 0.1667, 0.6667, 0.4901], ["N", 0.3333, 1.0, 0.4901], ["N", 0.1667, 0.1667, 0.4901], ["N", 0.3333, 0.5, 0.4901], ["N", 0.5, 0.8333, 0.4901], ["N", 0.5, 0.3333, 0.4901], ["N", 0.6667, 0.6667, 0.4901], ["N", 0.8333, 1.0, 0.4901], ["N", 0.6667, 0.1667, 0.4901], ["N", 0.8333, 0.5, 0.4901], ["N", 0.0, 0.8333, 0.4901], ["N", 1.0, 0.3333, 0.4901], ["Ga", 0.1667, 0.6667, 0.4469], ["Ga", 0.3333, 1.0, 0.4469], ["Ga", 0.1667, 0.1667, 0.4469], ["Ga", 0.3333, 0.5, 0.4469], ["Ga", 0.5, 0.8333, 0.4469], ["Ga", 0.5, 0.3333, 0.4469], ["Ga", 0.6667, 0.6667, 0.4469], ["Ga", 0.8333, 1.0, 0.4469], ["Ga", 0.6667, 0.1667, 0.4469], ["Ga", 0.8333, 0.5, 0.4469], ["Ga", 0.0, 0.8333, 0.4469], ["Ga", 1.0, 0.3333, 0.4469], ["N", 0.0, 0.5, 0.4328], ["N", 0.1667, 0.8333, 0.4328], ["N", 0.0, 0.0, 0.4328], ["N", 0.1667, 0.3333, 0.4328], ["N", 0.3333, 0.6667, 0.4328], ["N", 0.3333, 0.1667, 0.4328], ["N", 0.5, 0.5, 0.4328], ["N", 0.6667, 0.8333, 0.4328], ["N", 0.5, 0.0, 0.4328], ["N", 0.6667, 0.3333, 0.4328], ["N", 0.8333, 0.6667, 0.4328], ["N", 0.8333, 0.1667, 0.4328], ["Ga", 0.0, 0.5, 0.3896], ["Ga", 0.1667, 0.8333, 0.3896], ["Ga", 0.0, 0.0, 0.3896], ["Ga", 0.1667, 0.3333, 0.3896], ["Ga", 0.3333, 0.6667, 0.3896], ["Ga", 0.3333, 0.1667, 0.3896], ["Ga", 0.5, 0.5, 0.3896], ["Ga", 0.6667, 0.8333, 0.3896], ["Ga", 0.5, 0.0, 0.3896], ["Ga", 0.6667, 0.3333, 0.3896], ["Ga", 0.8333, 0.6667, 0.3896], ["Ga", 0.8333, 0.1667, 0.3896], ["N", 0.1667, 0.6667, 0.3755], ["N", 0.3333, 1.0, 0.3755], ["N", 0.1667, 0.1667, 0.3755], ["N", 0.3333, 0.5, 0.3755], ["N", 0.5, 0.8333, 0.3755], ["N", 0.5, 0.3333, 0.3755], ["N", 0.6667, 0.6667, 0.3755], ["N", 0.8333, 1.0, 0.3755], ["N", 0.6667, 0.1667, 0.3755], ["N", 0.8333, 0.5, 0.3755], ["N", 0.0, 0.8333, 0.3755], ["N", 1.0, 0.3333, 0.3755], ["H", 0.3333, 1.0, 0.353], ["H", 0.1667, 0.1667, 0.353], ["H", 0.3333, 0.5, 0.353], ["H", 0.5, 0.8333, 0.353], ["H", 0.6667, 0.6667, 0.353], ["H", 0.6667, 0.1667, 0.353], ["H", 0.8333, 0.5, 0.353], ["H", 0.0, 0.8333, 0.353], ["H", 1.0, 0.3333, 0.353], ["Ga", 0.0049, 0.4984, 0.0015], ["Ga", 0.1664, 0.8313, 0.9996], ["Ga", 0.0038, 0.0039, 0.0028], ["Ga", 0.1701, 0.3357, 0.9976], ["Ga", 0.3374, 0.6703, 0.0018], ["Ga", 0.3284, 0.1595, 0.999], ["Ga", 0.5025, 0.5008, 0.9971], ["Ga", 0.6671, 0.8315, 0.0014], ["Ga", 0.4979, 0.9968, 0.9993], ["Ga", 0.6671, 0.3335, 0.0078], ["Ga", 0.8384, 0.6668, 0.0011], ["Ga", 0.834, 0.1728, 0.9973], ["N", 0.1686, 0.6681, 0.0148], ["N", 0.3325, 0.9967, 0.0141], ["N", 0.1714, 0.1725, 0.0145], ["N", 0.3365, 0.501, 0.0135], ["N", 0.5044, 0.8368, 0.0151], ["N", 0.4974, 0.3305, 0.0134], ["N", 0.6695, 0.6641, 0.0142], ["N", 0.8336, 0.0037, 0.0139], ["N", 0.6648, 0.1647, 0.0141], ["N", 0.8363, 0.4992, 0.0151], ["N", 0.0027, 0.8339, 0.0147], ["N", 0.0027, 0.331, 0.0141], ["Ga", 0.1674, 0.6676, 0.0574], ["Ga", 0.3331, 0.9994, 0.0569], ["Ga", 0.1678, 0.1688, 0.0571], ["Ga", 0.3332, 0.4994, 0.0565], ["Ga", 0.5007, 0.834, 0.0576], ["Ga", 0.4972, 0.3331, 0.0573], ["Ga", 0.6664, 0.6659, 0.057], ["Ga", 0.833, 0.0009, 0.0569], ["Ga", 0.6666, 0.1641, 0.0576], ["Ga", 0.8354, 0.5015, 0.0584], ["Ga", 0.0009, 0.8336, 0.0575], ["Ga", 0.0008, 0.3321, 0.0568], ["N", 0.0, 0.5, 0.0714], ["N", 0.1667, 0.8333, 0.0714], ["N", 0.0, 0.0, 0.0714], ["N", 0.1667, 0.3333, 0.0714], ["N", 0.3333, 0.6667, 0.0714], ["N", 0.3333, 0.1667, 0.0714], ["N", 0.5, 0.5, 0.0714], ["N", 0.6667, 0.8333, 0.0714], ["N", 0.5, 0.0, 0.0714], ["N", 0.6667, 0.3333, 0.0714], ["N", 0.8333, 0.6667, 0.0714], ["N", 0.8333, 0.1667, 0.0714], ["Ga", 0.0, 0.5, 0.1145], ["Ga", 0.1667, 0.8333, 0.1145], ["Ga", 0.0, 0.0, 0.1145], ["Ga", 0.1667, 0.3333, 0.1145], ["Ga", 0.3333, 0.6667, 0.1145], ["Ga", 0.3333, 0.1667, 0.1145], ["Ga", 0.5, 0.5, 0.1145], ["Ga", 0.6667, 0.8333, 0.1145], ["Ga", 0.5, 0.0, 0.1145], ["Ga", 0.6667, 0.3333, 0.1145], ["Ga", 0.8333, 0.6667, 0.1145], ["Ga", 0.8333, 0.1667, 0.1145], ["N", 0.1667, 0.6667, 0.1287], ["N", 0.3333, 1.0, 0.1287], ["N", 0.1667, 0.1667, 0.1287], ["N", 0.3333, 0.5, 0.1287], ["N", 0.5, 0.8333, 0.1287], ["N", 0.5, 0.3333, 0.1287], ["N", 0.6667, 0.6667, 0.1287], ["N", 0.8333, 1.0, 0.1287], ["N", 0.6667, 0.1667, 0.1287], ["N", 0.8333, 0.5, 0.1287], ["N", 0.0, 0.8333, 0.1287], ["N", 1.0, 0.3333, 0.1287], ["Ga", 0.1667, 0.6667, 0.1718], ["Ga", 0.3333, 1.0, 0.1718], ["Ga", 0.1667, 0.1667, 0.1718], ["Ga", 0.3333, 0.5, 0.1718], ["Ga", 0.5, 0.8333, 0.1718], ["Ga", 0.5, 0.3333, 0.1718], ["Ga", 0.6667, 0.6667, 0.1718], ["Ga", 0.8333, 1.0, 0.1718], ["Ga", 0.6667, 0.1667, 0.1718], ["Ga", 0.8333, 0.5, 0.1718], ["Ga", 0.0, 0.8333, 0.1718], ["Ga", 1.0, 0.3333, 0.1718], ["N", 0.0, 0.5, 0.1859], ["N", 0.1667, 0.8333, 0.1859], ["N", 0.0, 0.0, 0.1859], ["N", 0.1667, 0.3333, 0.1859], ["N", 0.3333, 0.6667, 0.1859], ["N", 0.3333, 0.1667, 0.1859], ["N", 0.5, 0.5, 0.1859], ["N", 0.6667, 0.8333, 0.1859], ["N", 0.5, 0.0, 0.1859], ["N", 0.6667, 0.3333, 0.1859], ["N", 0.8333, 0.6667, 0.1859], ["N", 0.8333, 0.1667, 0.1859], ["Ga", 0.0, 0.5, 0.2291], ["Ga", 0.1667, 0.8333, 0.2291], ["Ga", 0.0, 0.0, 0.2291], ["Ga", 0.1667, 0.3333, 0.2291], ["Ga", 0.3333, 0.6667, 0.2291], ["Ga", 0.3333, 0.1667, 0.2291], ["Ga", 0.5, 0.5, 0.2291], ["Ga", 0.6667, 0.8333, 0.2291], ["Ga", 0.5, 0.0, 0.2291], ["Ga", 0.6667, 0.3333, 0.2291], ["Ga", 0.8333, 0.6667, 0.2291], ["Ga", 0.8333, 0.1667, 0.2291], ["N", 0.1667, 0.6667, 0.2432], ["N", 0.3333, 1.0, 0.2432], ["N", 0.1667, 0.1667, 0.2432], ["N", 0.3333, 0.5, 0.2432], ["N", 0.5, 0.8333, 0.2432], ["N", 0.5, 0.3333, 0.2432], ["N", 0.6667, 0.6667, 0.2432], ["N", 0.8333, 1.0, 0.2432], ["N", 0.6667, 0.1667, 0.2432], ["N", 0.8333, 0.5, 0.2432], ["N", 0.0, 0.8333, 0.2432], ["N", 1.0, 0.3333, 0.2432], ["H", 0.3333, 1.0, 0.2657], ["H", 0.1667, 0.1667, 0.2657], ["H", 0.3333, 0.5, 0.2657], ["H", 0.5, 0.8333, 0.2657], ["H", 0.6667, 0.6667, 0.2657], ["H", 0.6667, 0.1667, 0.2657], ["H", 0.8333, 0.5, 0.2657], ["H", 0.0, 0.8333, 0.2657], ["H", 1.0, 0.3333, 0.2657], ["Lu", 0.7995, 0.1456, 0.8035], ["O", 0.893, 0.6349, 0.7205], ["O", 0.671, 0.783, 0.8469], ["O", 0.9723, 0.9833, 0.6582], ["O", 0.6959, 0.5533, 0.8991], ["Lu", 0.6401, 0.532, 0.7445], ["Lu", 0.123, 0.51, 0.805], ["O", 0.1586, 0.8212, 0.9579], ["O", 0.442, 0.9611, 0.8958], ["O", 0.1858, 0.5816, 0.9132], ["O", 0.7437, 0.0599, 0.8457], ["O", 0.9816, 0.9202, 0.8432], ["Lu", 0.426, 0.3001, 0.9302], ["O", 0.4876, 0.3643, 0.7781], ["O", 0.3118, 0.623, 0.6599], ["Lu", 0.8408, 0.0025, 0.9418], ["Lu", 0.6879, 0.2244, 0.7417], ["O", 0.161, 0.6549, 0.7687], ["O", 0.5662, 0.2316, 0.8449], ["O", 0.631, 0.1754, 0.79], ["O", 0.4665, 0.6905, 0.8944], ["O", 0.8357, 0.9865, 0.7862], ["Lu", 0.7049, 0.6698, 0.9373], ["Lu", 0.2516, 0.614, 0.8685], ["O", 0.0926, 0.6104, 0.8429], ["Lu", 0.042, 0.3726, 0.6803], ["O", 0.0356, 0.2262, 0.7108], ["Lu", 0.0327, 0.8306, 0.7399], ["O", 0.486, 0.9916, 0.9585], ["O", 0.6223, 0.3155, 0.6596], ["O", 0.3008, 0.1604, 0.7118], ["Lu", 0.6323, 0.1154, 0.9273], ["Lu", 0.4551, 0.9898, 0.8128], ["Lu", 0.991, 0.1292, 0.7525], ["O", 0.4051, 0.7831, 0.8387], ["Lu", 0.7267, 0.4001, 0.8778], ["O", 0.0105, 0.496, 0.9619], ["Lu", 0.3205, 0.3541, 0.8065], ["O", 0.6484, 0.6916, 0.7791], ["N", 0.4353, 0.7444, 0.7261], ["Lu", 0.5629, 0.5838, 0.8708], ["N", 0.323, 0.8878, 0.6522], ["Lu", 0.5, 0.6729, 0.6853], ["O", 0.1797, 0.3585, 0.9563], ["O", 0.0083, 0.1882, 0.8966], ["Lu", 0.8736, 0.9944, 0.8733], ["O", 0.6817, 0.8246, 0.9611], ["O", 0.4228, 0.4683, 0.7188], ["Lu", 0.2947, 0.534, 0.7393], ["Lu", 0.968, 0.5, 0.7468], ["Lu", 0.2026, 0.2713, 0.8746], ["N", 0.9634, 0.9583, 0.7201], ["Lu", 0.5653, 0.8904, 0.8718], ["O", 0.2667, 0.1929, 0.839], ["Lu", 0.3495, 0.5401, 0.9351], ["O", 0.1092, 0.7928, 0.9006], ["O", 0.2569, 0.9336, 0.8412], ["N", 0.8206, 0.1817, 0.9559], ["O", 0.7513, 0.0647, 0.7338], ["O", 0.3109, 0.1361, 0.9591], ["Lu", 0.3774, 0.1781, 0.7534], ["O", 0.5612, 0.2478, 0.9072], ["Lu", 0.8219, 0.8076, 0.8086], ["Lu", 0.7998, 0.4656, 0.6834], ["Lu", 0.1292, 0.1288, 0.6856], ["O", 0.9984, 0.8317, 0.7861], ["Lu", 0.9848, 0.6154, 0.9308], ["O", 0.2531, 0.1321, 0.9006], ["Lu", 0.3764, 0.0361, 0.6879], ["O", 0.481, 0.0673, 0.7306], ["O", 0.3197, 0.1573, 0.6577], ["O", 0.1898, 0.1692, 0.7759], ["Lu", 0.0375, 0.7559, 0.8566], ["O", 0.6749, 0.7095, 0.7176], ["N", 0.6789, 0.8557, 0.6651], ["O", 0.8356, 0.6456, 0.658], ["O", 0.7698, 0.4524, 0.7685], ["O", 0.5131, 0.8729, 0.7836], ["N", 0.5105, 0.4975, 0.9557], ["Lu", 0.459, 0.3489, 0.6837], ["O", 0.8849, 0.4218, 0.9053], ["Lu", 0.345, 0.8469, 0.7497], ["O", 0.3595, 0.697, 0.962], ["Lu", 0.8118, 0.0524, 0.689], ["O", 0.1722, 0.3098, 0.6586], ["Lu", 0.3859, 0.1006, 0.872], ["O", 0.5051, 0.5007, 0.8287], ["O", 0.859, 0.3494, 0.7122], ["Lu", 0.1193, 0.969, 0.931], ["O", 0.7147, 0.9983, 0.905], ["O", 0.0141, 0.0138, 0.963], ["O", 0.5152, 0.5222, 0.6577], ["O", 0.8509, 0.2058, 0.6588], ["O", 0.317, 0.5307, 0.7869], ["Lu", 0.1939, 0.7009, 0.6802], ["Lu", 0.001, 0.342, 0.9308], ["O", 0.7955, 0.5537, 0.8408], ["Lu", 0.1594, 0.0088, 0.81], ["O", 0.0042, 0.5291, 0.6589], ["Lu", 0.8359, 0.7961, 0.6849], ["O", 0.8543, 0.6532, 0.9605], ["O", 0.3166, 0.9962, 0.7816], ["O", 0.6072, 0.3586, 0.7171], ["O", 0.1361, 0.536, 0.7133], ["N", 0.9726, 0.3263, 0.7798], ["O", 0.8909, 0.8798, 0.9105], ["Lu", 0.4957, 0.6932, 0.8094], ["O", 0.2152, 0.4344, 0.8433], ["Lu", 0.6516, 0.3918, 0.8089], ["Lu", 0.3212, 0.8194, 0.9327], ["Lu", 0.6477, 0.8479, 0.748], ["O", 0.3771, 0.419, 0.8974], ["O", 0.213, 0.8583, 0.7138]]}, "definitions": "The barrier for holes is the channel's valence edge less the insulator's, and that for electrons is the insulator's conduction edge less the channel's. By our own rule, the glass's valence edge passes over one filled level for every 20 anions, which in oxides usually puts it 0.2 to 0.7 eV under the highest, and with nitrogen can put it further. Its conduction edge passes over up to as many empty levels that are spread over fewer than ten atoms.", "run_times": ["r²SCAN and HSE06 on the channel's crystal (4 atoms): 11 s on 16 vCPUs (Intel Xeon).", "melt, quench and vibrations of the glass with PET-MAD, 6 runs (102 atoms): 1,807 to 3,813 s each on 4 vCPUs (AMD EPYC).", "r²SCAN relaxation of the glass in the DFT code, 6 runs (102 atoms): 217 to 695 s each on 16 vCPUs (AMD EPYC).", "levels of the glass in the DFT code, once with HSE06 and twice with dielectric-dependent PBE0, 6 runs (102 atoms): 584 to 1,230 s each on 16 vCPUs (AMD EPYC, Intel Xeon).", "melt and quench of the insulator on the channel with PET-MAD, 10 runs (281 atoms): 1,352 to 1,628 s each on 16 vCPUs (AMD EPYC).", "r²SCAN relaxation of the stack in the DFT code, 10 runs (371 atoms): 505 to 1,163 s each on 16 vCPUs (AMD EPYC, Intel Xeon)."]}